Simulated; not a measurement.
{"formula": "CaCu4Au", "space_group": "F-43m", "property": "Mössbauer parameters", "of": {"nucleus": "197Au"}, "method": {"name": "r²SCAN", "program": "dft", "known_error": "In our tests on ten salts, and no alloy, its splittings missed the measured ones by 0.4 mm/s on average, and by as much where they were small."}, "notes": ["The parameters are for atoms at rest. They are calculated with harder PAW data than usual. Velocities are for the γ ray of 77.3 keV.", "The line was fitted to shifts from −1.47 to +2.45 mm/s, so one outside that range may be further off.", "The values leave out spin–orbit coupling."], "values": {"sites": {"Au": {"isomer_shift_mm_per_s": null, "quadrupole_splitting_mm_per_s": 0}}}, "structure": {"cell": {"a": 7.083}, "sites": [["Ca", "4a", 0, 0, 0], ["Cu", "16e", 0.6242, 0.6242, 0.6242], ["Au", "4c", 0.25, 0.25, 0.25]], "relaxed_in": "r²SCAN", "starting_structure": "a calculated one from the Alexandria database"}, "ground_state": {"method": "r²SCAN", "program": "dft", "energy_above_hull_meV_per_atom": 77, "magnetic_order": "none"}, "notes_on_the_results": {"notes": ["At Au the isomer shift comes out as +2.82 mm/s.", "By Löwdin's projections, Au's d orbitals hold 9.73 electrons. These counts move charge from anions to cations, so they compare only between sites with like neighbours, and to about 0.03 electron.", "The isomer shift is against a source in Pt, from the density at the nucleus by a straight line that is fitted to the measured shifts of 12 sites. It misses those by nearly a fifth of their range, so the shift isn't given as a value."]}, "run_times": {"this_property": ["r²SCAN single point with electric field gradients, 2 runs (6 atoms, 800 eV cutoff): 22 s (13×13×13 k-mesh) and 34 s (16×16×16 k-mesh) on 4 vCPUs (AMD EPYC).", "r²SCAN single point (6 atoms, 1,024 k-points): 7 s on 4 vCPUs (AMD EPYC).", "Together these used 4.2 vCPU-minutes."]}}